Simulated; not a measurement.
{"formula": "Cs3Sr2PaS6", "space_group": "C2/m", "property": "relaxed structure and formation energy", "method": {"name": "r²SCAN+rVV10", "program": "dft", "known_error": "On compounds of Pa to Cm in our tests, with or without rVV10, it missed over 50 measured formation enthalpies by 0.07 to 0.08 eV per atom and 147 volumes by 2.2% on average. Its competing phases and elements may have used any of our builds. Put on one zero, their energies agreed within 0.13 meV per atom in nine of ten, but about one magnetic run in fifty ended in another state."}, "notes": ["A learned potential took the relaxation's first steps, and DFT finished it. No distortion of lower symmetry was looked for, except any that an order of spins or orbitals brings, so the crystal may be unstable against one.", "The values with spin–orbit coupling rest on a further run, with no atom moved. All the others leave it out. With Pa to Cm we haven't tested the coupling's effect on the formation energy against measurement, and it can differ much between functionals and between programs.", "The hull is built from a list of measured and predicted phases of these elements, in the same method. Most of those were relaxed by a learned potential and then loosely by DFT, which in a few left the potential's cell as it was.", "In our tests the cohesive energies of Th to Cm missed by up to 1 eV per atom.", "A label such as Cs1 counts that element's sites, in the structure's order.", "Our list of phases has no other structure of this formula, so none was compared.", "Few compounds of Pa have been made, so a missing competing phase is likelier than usual.", "Protactinium has no stable isotope, so this crystal is radioactive.", "The gap in r²SCAN+rVV10 is typically 20 to 30% too narrow, by our tests.", "With spin–orbit coupling a gap in r²SCAN+rVV10 is usually too narrow, so it needn't be nearer the real one than the gap without."], "structure": {"cell": {"a": 7.394, "b": 12.775, "c": 8.352, "beta": 107}, "sites": [["Cs", "2a", 0, 0, 0], ["Cs", "4g", 0, 0.3244, 0], ["Sr", "4h", 0, 0.1658, 0.5], ["Pa", "2d", 0, 0.5, 0.5], ["S", "4i", 0.2648, 0, 0.6915], ["S", "8j", 0.2124, 0.3498, 0.6869]], "relaxed_in": "r²SCAN+rVV10", "before_relaxation": {"source": "a calculated one from the Alexandria database", "space_group": "C2/m", "cell": {"a": 7.495, "b": 12.963, "c": 8.411, "beta": 107.21}, "sites": [["Cs", "2a", 0, 0, 0], ["Cs", "4g", 0, 0.3269, 0], ["Sr", "4h", 0, 0.166, 0.5], ["Pa", "2d", 0, 0.5, 0.5], ["S", "4i", 0.2652, 0, 0.6883], ["S", "8j", 0.2113, 0.3506, 0.6854]]}}, "values": {"formation_energy_eV_per_atom": -2.013, "energy_above_hull_meV_per_atom": 0, "cohesive_energy_eV_per_atom": 4.64, "band_gap_eV": 2.39, "gap_is_direct": true, "least_direct_gap_eV": 2.39, "density_g_per_cm3": 4.39, "volume_Å3_per_atom": 31.43, "magnetic_order": "none", "formation_energy_with_spin_orbit_eV_per_atom": -2.019, "band_gap_with_spin_orbit_eV": 2.26, "least_direct_gap_with_spin_orbit_eV": 2.26, "dimensions_of_bonding": 3, "is_polar": false, "nearest_neighbours_Å": {"Pa–S": 2.67, "Sr–S": 2.99, "Cs–S": 3.43}, "neighbours": {"Cs1": "6 S (4 at 3.43 and 2 at 3.66 Å)", "Cs2": "6 S (2 at 3.44, 2 at 3.47 and 2 at 3.61 Å)", "Sr": "6 S (2 at 2.99, 2 at 3.00 and 2 at 3.01 Å) [SrS₆ octahedron, angles 77 to 97°]", "Pa": "6 S (4 at 2.67 and 2 at 2.68 Å) [PaS₆ octahedron]", "S1": "1 Pa at 2.68 Å, 2 Sr at 3.01 Å and 3 Cs (2 at 3.47 and 1 at 3.66 Å)", "S2": "1 Pa at 2.67 Å, 2 Sr at 2.99 and 3.00 Å and 3 Cs (1 at 3.43, 1 at 3.44 and 1 at 3.61 Å)"}, "lowest_mixture_of_other_formulas": [{"formula": "Cs3PaS4", "space_group": "Cmmm", "share_of_atoms": 0.667, "formation_energy_eV_per_atom": -1.668, "structure_is_from": "Alexandria"}, {"formula": "SrS", "space_group": "Fm-3m", "share_of_atoms": 0.333, "formation_energy_eV_per_atom": -2.489, "structure_is_from": "the Materials Project"}], "energy_above_that_mixture_meV_per_atom": -71}, "notes_on_the_results": {"notes": ["Through its 6 S, Sr shares edges with 3 Sr and 3 Pa. Through its 6 S, Pa shares edges with 6 Sr. That count leaves out Cs.", "The formation energy is relative to bcc Cs, fcc Sr (ferromagnetic in r²SCAN+rVV10, unlike the real metal; the moments lower that metal by about 8 meV per Sr atom), tetragonal Pa and orthorhombic S₈.", "The relaxed crystal is itself among the listed phases, one from Alexandria.", "No moments survive from a start with parallel spins.", "The band gap is direct, at a point near k = (0.09, 1, 0.35). The conduction bands are as low at the zone-boundary point k = (0, 1, 0.5), to within 0.01 eV. Here k is in the reciprocal axes of the conventional cell."]}, "run_times": {"relaxation_and_ground_state": ["The learned potential PET-MAD, first guess at the structure, which DFT may not use (12 atoms): 17 s on 4 vCPUs (AMD EPYC).", "r²SCAN+rVV10 single point, 2 runs (12 atoms, 3×3×3 k-mesh): 17 s and 29 s (spin-polarised) on 4 vCPUs (Intel Xeon).", "r²SCAN+rVV10 single point (12 atoms, 100 k-points): 11 s on 16 vCPUs (Intel Xeon).", "r²SCAN+rVV10 relaxation (12 atoms, 3×3×3 k-mesh, 5 steps): 10 s on 16 vCPUs (Intel Xeon).", "r²SCAN+rVV10 single point with band energies, 2 runs (12 atoms, 3×3×3 k-mesh): 11 s (bands at 64 k-points) and 17 s (bands at 77 k-points) on 16 vCPUs (Intel Xeon).", "r²SCAN+rVV10 single point with band energies (12 atoms, 3×3×3 k-mesh, bands at 10 k-points): 20 s on 4 vCPUs (Intel Xeon).", "r²SCAN+rVV10+SOC single point with band energies, 2 runs (12 atoms, 3×3×3 k-mesh): 11 s (bands at 11 k-points) and 22 s (with a search for the band edges over many further k-points) on 16 vCPUs.", "Together these used 27 vCPU-minutes."]}}